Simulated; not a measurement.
{"formula": "BaSi7N10", "space_group": "Pc", "property": "point defect", "of": {"defect": "N vacancy", "site": ["N", "2a", 0.2154, 0.159, 0.3417]}, "method": {"name": "HSE06 supercell at one k-point, with the atoms held where r²SCAN left them after a search in PBEsol, and corrected for its size", "program": "VASP 6.6.1, with our DFT code for the band gap and the permittivities, and pydefect 0.10.1 for the correction", "known_error": "Seven anion vacancies' levels were 0.5 eV from measured ones on average."}, "notes": ["Only the nearest neighbours are listed, so longer bonds may be left out.", "The remaining notes are on the crystal's structure and ground state.", "The gap in r²SCAN is typically 20 to 30% too narrow, by our tests."], "caution": "Some of these results are doubtful; see the notes after them.", "structure": {"cell": {"a": 6.873, "b": 6.718, "c": 9.626, "beta": 106.22}, "sites": [["Ba", "2a", 0.0003, 0.0947, 0.0009], ["Si", "2a", 0.1103, 0.3759, 0.3648], ["Si", "2a", 0.2932, 0.3655, 0.6798], ["Si", "2a", 0.4202, 0.0269, 0.3442], ["Si", "2a", 0.476, 0.3713, 0.9851], ["Si", "2a", 0.603, 0.0276, 0.6563], ["Si", "2a", 0.6635, 0.3814, 0.2888], ["Si", "2a", 0.8508, 0.3939, 0.5996], ["N", "2a", 0.0718, 0.3885, 0.5407], ["N", "2a", 0.2154, 0.159, 0.3417], ["N", "2a", 0.2559, 0.4156, 0.8487], ["N", "2a", 0.3913, 0.1324, 0.6963], ["N", "2a", 0.4616, 0.4629, 0.1487], ["N", "2a", 0.5137, 0.1171, 0.0003], ["N", "2a", 0.6379, 0.1307, 0.307], ["N", "2a", 0.6744, 0.4996, 0.9486], ["N", "2a", 0.8009, 0.1678, 0.6546], ["N", "2a", 0.881, 0.4223, 0.2352]], "relaxed_in": "r²SCAN", "starting_structure": "a calculated one from the Materials Project"}, "values": {"host_band_gap_eV": 5.27, "stable_charges": [3, 1, 0, -1, -3], "further_charges_may_be_stable": true, "transition_levels": [{"charges": "+3/+1", "above_valence_band_eV": 0.54, "below_conduction_band_eV": 4.73}, {"charges": "+1/0", "above_valence_band_eV": 3.16, "below_conduction_band_eV": 2.11}, {"charges": "0/-1", "above_valence_band_eV": 3.71, "below_conduction_band_eV": 1.57}, {"charges": "-1/-3", "above_valence_band_eV": 4.85, "below_conduction_band_eV": 0.42}]}, "ground_state": {"method": "r²SCAN", "program": "our DFT code", "energy_above_hull_meV_per_atom": 0, "magnetic_order": "none"}, "notes_on_the_results": {"notes": ["Charges from +3 to −3 were calculated, in a supercell of 72 atoms whose images lie 9.6 Å apart. There, at one mean-value k-point, away from Γ, VASP relaxed 22 defect structures with PBEsol, and then, with r²SCAN, the best at each charge that the defect held. A relaxation stops, often at its first step in the second functional, once it is predicted to gain under 4 meV more in the first or 8 meV in the second, and that gain is counted. One that runs out of steps may have up to 50 meV left. The size correction (after Kumagai and Oba) uses a static permittivity of 10.6 to 13.8 by axis. Of three sites it is on the one that is lowest at a charge of +3, by 1.14 and 1.76 eV in PBEsol. Its other charges were started only there, and on another site its levels may differ. Of the ten sites that N has, only three were calculated.", "VASP then ran HSE06 on seven of the defect's structures and on the perfect cell, with the atoms held. Those are the states that were stable in r²SCAN or might become so, and the hybrid hasn't tested any other charge. The valence-band top is the perfect cell's highest level, moved by r²SCAN's step from its k-point to the true top, and the gap of 5.3 eV is HSE06's by our DFT code.", "As the Fermi level rises through the gap, the defect's charge seems to go from +3 to +1, then 0, then −1, then −3. (+3/+1) lies 0.54 eV above the valence-band top and 4.73 eV below the conduction-band bottom. It takes more than one electron at once, but there the charge +2 lies 0.08 eV higher, so near that a negative U isn't shown. (+1/0) lies 3.16 eV above the valence-band top and 2.11 eV below the conduction-band bottom. (0/−1) lies 3.71 eV above the valence-band top and 1.57 eV below the conduction-band bottom. (−1/−3) lies 4.85 eV above the valence-band top and 0.42 eV below the conduction-band bottom. It takes more than one electron at once, but there the charge −2 lies 0.02 eV higher, so near that a negative U isn't shown.", "Counting from the valence-band top, the study from r²SCAN's energies, in the same gap, has (+3/+2) at 0.51 eV; (+2/+1) at 0.52 eV; (+1/0) at 3.18 eV; (0/−1) at 3.84 eV; (−1/−2) at 4.85 eV; (−2/−3) at 4.88 eV.", "At a charge of +3, its 2 nearest Si (at first 1.66 Å away) move about 0.6 Å outwards. At a charge of +1, its 2 nearest Si (at first 1.66 Å away) move about 0.05 Å inwards. At a charge of 0, with one unpaired electron and 59% of the atoms' spin on two Si, its 2 nearest Si (at first 1.66 Å away) move about 0.05 Å inwards. At a charge of −1, its 2 nearest Si (at first 1.66 Å away) move by up to 0.1 Å outwards and 0.2 Å inwards. At a charge of −3, one Si atom nearby moves 1.0 Å towards the site, and then has 2 N at 1.98 to 2.08 Å and 1 Si at 2.36 Å.", "The study in r²SCAN has these doubts, which the hybrid hasn't tested. A separate search, for the crystal's doping limits, found this defect lower, with a formation energy at the valence-band top of 6.32 eV at a charge of −1, 10.78 eV at −2 and 15.71 eV at −3, though perhaps on another site. So a stable charge or a level may be missing or wrong here.", "In the study in r²SCAN, the last hole at a charge of +3 is bound hardly more deeply, if at all, than one that traps itself in the perfect crystal, which gains 0.48 eV with its self-interaction avoided. So it may belong or pass to the host, and that charge may not be stable. In the study in r²SCAN, the last electron at a charge of −3 is bound hardly more deeply, if at all, than one that traps itself in the perfect crystal, which gains perhaps 0.46 eV with its self-interaction avoided. So it may belong or pass to the host, and that charge may not be stable. HSE06 often makes so wide a gap too narrow, by a few tenths of an eV or, in the widest, by over 2 eV, so levels may lie further from one edge or both than is given, and one just inside the true gap may be missed."]}, "run_times": {"this_property": ["Our DFT code, r²SCAN single point (36 atoms, 24 k-points): 26 s on 4 vCPUs (AMD EPYC).", "Our DFT code, HSE06 single point with band energies (36 atoms, 12 k-points, bands at 1 k-point): 98 s on 16 vCPUs (AMD EPYC).", "Our DFT code, r²SCAN single point with band energies (36 atoms, 48 k-points, bands at 4 k-points): 15 s on 16 vCPUs (AMD EPYC).", "Our DFT code, r²SCAN DFPT Γ-point phonons, permittivity and Born charges with their ground state (36 atoms, 24 k-points, further k-points of its own for the field's response): 1.8 min on 16 vCPUs (AMD EPYC).", "pydefect, finite-size charge corrections, 31 runs: 2 to 3 s each on 4 vCPUs (AMD EPYC), summing to 86 s.", "Its runs, timed or not, include those on the perfect crystal, and the semilocal search for the defect's structures."]}}